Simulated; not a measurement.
{"formula": "MnPt3Te8", "space_group": "R-3m", "property": "magnetocrystalline anisotropy and orbital moments", "method": {"name": "r²SCAN with spin–orbit coupling, in the projected form, by second variation, summed by tetrahedra", "program": "dft", "known_error": "On 20 ferromagnetic metals in our tests, given their measured structures and orders, it had the measured easy direction for 16 and the anisotropy constant within a factor of two for 10, but another order can reverse its sign. r²SCAN has no unique form for spins that can tilt. On 60 random magnets with small cells, in the DFT code but with smearing, older PAW data and coarser k-meshes, the spin–orbit part in its multicollinear form, which we trust less, differed from the projected form's by a median of 21%, and had the other sign for 6. In the projected form, second variation came within 10% of self-consistent runs for 56 of the 58 of those that had both."}, "notes": ["With so heavy an element, second variation can be a third off a self-consistent result.", "The anisotropy is for 0 K, and includes the dipolar energy. We haven't tested the orbital moments against measurements.", "An element's sites are numbered as they come in the structure.", "The remaining notes are on the crystal's structure and ground state.", "r²SCAN+rVV10 can give a metal moments that are too large, or that the real one lacks, and can choose the wrong order."], "values": {"anisotropy_constant_MJ_per_m3": 0.42, "anisotropy_energy_meV_per_magnetic_atom": 0.87, "easy_axis": "c", "direction_is_clear_of_the_k_point_error": true, "spin_magnetisation_T": 0.11, "orbital_moments_μB": {"spins along c": {"Mn": 0.041, "Te2": 0.011}, "spins along a": {"Mn": 0.042, "Te2": 0.01}}}, "structure": {"cell": {"a": 7.913, "c": 18.112}, "sites": [["Mn", "3a", 0, 0, 0], ["Pt", "9e", 0.5, 0, 0], ["Te", "6c", 0, 0, 0.2562], ["Te", "18h", 0.1646, 0.8354, 0.5869]], "relaxed_in": "r²SCAN+rVV10", "starting_structure": "a calculated one from the Alexandria database"}, "ground_state": {"method": "r²SCAN+rVV10", "program": "dft", "energy_above_hull_meV_per_atom": 42, "magnetic_order": "ferromagnetic"}, "notes_on_the_results": {"notes": ["Spin–orbit coupling is added to the collinear state by second variation. In r²SCAN the spin moments within atomic spheres are Mn 3.66, Te2 −0.07 μB.", "The easiest direction is c. Spins along a cost 0.87 meV per magnetic atom more, and along [120], the hardest, 0.87. The barrier between the first two is K = 0.42 MJ/m³, to within about 0.04 from the k-points and how they are summed.", "In meV per magnetic atom, the energy along a less that along c is made of +0.94 from spin–orbit coupling in second variation with smearing, −0.08 from removing the smearing and +0.00 from the dipolar fields between the atoms (without a sample's shape). Half the change in each element's spin–orbit energy is Mn +0.07, Pt +0.29, Te +0.59. That splits what two elements cause together equally between them, and would add up to the first part if second order were exact.", "Orbital moments are means over a site's atoms, projected on orthogonalised (Löwdin) atomic orbitals, in second variation, and positive where parallel to the atom's spin.", "The anisotropy field 2|K|/M would be 9.6 T and the hardness 6.59, but no field, magnetic hardness or energy product is given as a value where μ₀M is under 0.2 T.", "The dipolar part is summed over the spin density of the run without spin–orbit coupling. It leaves out each atom's field on itself, taking an atom to be all the points that lie nearest to it.", "In its projected form, r²SCAN sees the spin density only along the direction that is being tested, so a tilt of the spins away from that direction has no exchange field.", "The finest k-mesh has 3,375 points. The directions' energies are summed on it by tetrahedra, which have no smearing but converge more slowly with the k-mesh. The density, the spin and orbital moments and the elements' shares have a Gaussian smearing of 0.1 eV. The PAW data and the cutoff, of 627 eV, are the defaults of the DFT code.", "The remaining notes are on the crystal's structure and ground state.", "The crystal's relaxation began in space group C2/m with 12 atoms in the primitive cell, and ended within 0.03 Å of the higher symmetry of space group R-3m.", "Spin–orbit coupling takes the ground state's density of states at the Fermi level from 0.27 to 0.32 per eV per atom."]}, "run_times": {"this_property": ["r²SCAN single point (12 atoms, 5×5×5 k-mesh, spin-polarised): 28 s on 8 vCPUs (Intel Xeon).", "NumPy and SciPy, dipolar sum over the spin density: 6 s on 8 vCPUs (Intel Xeon).", "r²SCAN single point with force-theorem magnetic anisotropy, continued from the converged state, 2 runs (12 atoms, 5×5×5 k-mesh, spin-polarised): 8.7 min (10×10×10 k-mesh for the non-self-consistent bands) and 16 min (15×15×15 k-mesh for the non-self-consistent bands) on 8 vCPUs (Intel Xeon).", "Together these used 3.4 vCPU-hours."]}}